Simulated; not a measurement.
{"step": "As–H + H on an anion → bare As + H₂, in a cell of charge +1", "site": "a dangling bond on As, backed by three Ga", "place": "1.3 Å into the GaAs from interface 1, the upper (110) face of GaAs under HfO₂", "stack": "HfO₂ on GaAs(110)", "series": ["H that takes the H off one passivated site (at H101, a dangling bond on As, backed by three Ga) in a stack of HfO₂ on GaAs(110), by that H", "the step X–H + H on an anion → bare X + H₂, in a cell of charge +1 (X is the site's own atom), at the dangling bonds in a stack of HfO₂ on GaAs(110)"], "model": "The clean cell has 217 atoms and is 11.3 × 12.0 Å in the plane. It repeats 16 Å of GaAs and 11 Å of amorphous HfO₂, with no vacuum. The cell is a periodic stack of 16 Å of GaAs(110), at its own r²SCAN lattice in the plane, and 11 Å of amorphous HfO₂, of about 9.7 g/cm³. The channel's two faces have 10 As–Hf, 10 Ga–O, 2 Ga–H and 2 As–H bonds. The film has just enough oxygen to close every shell. The learned potentials NEP89 and PET-MAD melted the film and cooled it over about 160 ps, with restraints that kept the faces' chosen bonds, the layers and a small dipole, and kept it from crystallising. It was chosen from several such quenches for a clean gap and a weak field in the channel, in r²SCAN. r²SCAN made and undid 12 defects in it, to let it settle, and relaxed its atoms and its period. A real interface has many local structures, and this is only one model. Its faces' As was allowed to bond to the film's metal but not to O, which sets a large dipole. One As atom there is threefold. In HSE06 the film's bands, and probably its defects' levels with them, lie 1.1 eV lower against the channel than on a cation-terminated (001) face, and the barrier for electrons is 1.0 eV in place of 2.1.", "method": "Plane-wave PAW DFT in our DFT code, with waves that fade out about a cutoff of 510 eV and end at 561, the one k-point (¼, ¼, ¼) and 0.01 eV of Gaussian smearing. A model of springs sketched routes for this step, with its possible partners and the sides from which they meet. A learned potential followed those, and proposed 4 routes. The meta-GGA r²SCAN took a single point at each one's top, and relaxed the ends of each, with all atoms free in a fixed lattice. It ran a climbing-image nudged elastic band of five inner images on 2 of them, and the one with about the lowest top is given, with a preference for the named bonds and for low ends. The screened hybrid HSE06 then relaxed that route's ends and band again. The values in the double range-separated hybrid HISS are single points on HSE06's structures. A charge's periodic images are removed by this study's own solution of Komsa and Pasquarello's model for layered dielectrics. A band edge is the bulk's in the same functional, lined up by the potential in its layer. Every functional's start, top and end were solved with a search for lower electronic states. This is one step at one site of one model, and another mechanism can be lower. The energies have no vibrations, tunnelling or temperature.", "known_errors": "Against 10 measured activation energies of H₂'s reaction with dangling bonds and of the H's loss, with zero-point terms, HSE06 was 0.35 eV off on average (16% of their size). That missed our marks, but beat predicting no change between like cases. The others' mean misses were: HISS 0.36 eV (17%), r²SCAN 0.39 eV (18%). At the Si and Ge of a channel, its barriers counted from H₂ in the gas were on average 0.33 eV too low (21%), and its energies to free an H atom 0.48 eV too high (18%). Some of the measured barriers count from H₂ dissolved in the oxide, which could move that first error by 0.1 eV (6%) either way. Those are all in Si, SiGe, SiC or SiO₂, and no other material's, passivant's or step's energy was checked. This stack's HSE06 barrier for holes from GaAs into amorphous HfO₂, as a mean over its interfaces, is 0.92 eV (38%) over the median of 3 laboratories' measurements, which span 0.8 eV. This stack's HSE06 barrier for electrons from the valence edge of GaAs into amorphous HfO₂, as a mean over its interfaces, is 1.04 eV (32%) under one laboratory's measurement. In 162 cases drawn at random, a wider search from another seed found a top over 0.1 eV lower in r²SCAN for 11, by up to 1.05 eV (65% of its barrier). In 124 cases, VASP's r²SCAN barrier on the same structures differed by 0.01 eV on average (0.9%).", "notes": ["In HSE06 As93 doesn't end bare, but bonded to Hf131 too.", "In HSE06 the program warned that an end may lie above its minimum, which would make the barrier from it too low.", "In HSE06 the path passes a well of at least 0.84 eV, so it is more than one step, and only one of its tops was climbed.", "In HSE06 the path dips at least 0.84 eV under its end on that side of the top, so the barrier from that dip is higher.", "HSE06's band came to another top than r²SCAN's, with an atom over 0.7 Å away. So their barriers differ by the route as well as by the functional, and the top's vibrations aren't those of HSE06's.", "In HSE06, HISS and r²SCAN the end has two holes in the stack's own bands, or on atoms further from the site. Its energy then may depend on this thin cell, so no barrier or reaction energy uses it."], "conventions": "The reaction energy is the end's less the start's. Each is this route's own local minimum, with the reactants or the products side by side, and their lowest form can lie well under it. Atoms keep their numbers in the clean stack, but for added ones and the site's own H, which follow those, and z runs across the layers. Each near atom is given in one periodic image, so a bond may cross the cell's edge. An IAO charge is an atom's charge in our DFT code's intrinsic atomic orbitals. This thin cell's gap is wider than the bulk's, so it can hold a carrier on atoms that it would leave in a thick layer.", "bonds_in_HSE06": {"broken": ["As93–H218", "O100–H219"], "formed": ["As93–Hf131", "H218–H219"]}, "barrier_eV": {"HSE06": 1.82, "HISS": 1.98, "r²SCAN": 1.54}, "paths": {"HSE06": {"distance_along_it_angstrom": [0.0, 1.76, 3.8, 5.38, 6.97, 8.32, 10.75], "uncorrected_energy_eV": [0.0, 0.76, 1.06, 0.76, 1.81, 0.35, 1.19], "lengths_angstrom": {"As93–Hf131": [3.5, 3.11, 3.62, 3.36, 3.7, 3.56, 2.95], "As93–H218": [1.52, 1.56, 1.51, 1.52, 1.83, 1.55, 3.19], "O100–H219": [0.97, 0.99, 2.51, 2.54, 2.3, 1.0, 2.39], "H218–H219": [1.89, 3.17, 2.17, 2.49, 0.82, 1.37, 0.76]}}, "r²SCAN": {"distance_along_it_angstrom": [0.0, 0.42, 0.89, 1.36, 2.18, 2.95, 3.66], "uncorrected_energy_eV": [0.0, 0.06, 0.52, 1.54, 1.17, 0.83, 0.69], "lengths_angstrom": {"As93–Hf131": [3.49, 3.51, 3.52, 3.59, 3.5, 3.09, 2.95], "As93–H218": [1.52, 1.52, 1.61, 1.92, 2.46, 2.81, 3.19], "O100–H219": [0.97, 0.98, 1.06, 1.6, 1.98, 2.08, 2.37], "H218–H219": [1.9, 1.67, 1.24, 0.83, 0.75, 0.75, 0.75]}}}, "hydrogen's_vibrations_in_r²SCAN": {"moving_atoms_with_all_others_held": ["H218", "H219"], "harmonic_modes_per_cm": {"start": [519, 600, 752, 876, 2108, 3500], "top": ["427i", 484, 809, 906, 1020, 2700], "end": [320, 453, 486, 582, 762, 4156]}, "zero_point_energy_to_add_eV": {"barrier": {"H": -0.151, "D": -0.107}, "reverse_barrier": {"H": -0.052, "D": -0.037}, "reaction_energy": {"H": -0.099, "D": -0.07}}}, "rates": {"about": "Estimates as (kT/h) exp(−barrier/kT), with any zero-point term above, and with no entropy or tunnelling. They are for atoms that already lie as at that end, so the supply of a reactant isn't in them. A barrier under 0.15 eV has none, nor has a path with no top between its ends, or an end that is held or that lies over a dip. The isotope ratio is from the harmonic partition functions of the modes above. An error of 0.1 eV is a factor of 18 at 125 °C, and of 6 at 400 °C.", "forward at 125 °C": {"log10_per_second": {"HSE06": -8.2, "HISS": -10.2, "r²SCAN": -4.7}, "rate_over_that_with_D_for_every_moving_H": 3.9}, "forward at 400 °C": {"log10_per_second": {"HSE06": 0.7, "HISS": -0.5, "r²SCAN": 2.7}, "rate_over_that_with_D_for_every_moving_H": 2.4}}, "electrons_in_HSE06": {"gap of GaAs, eV": 1.25, "start": {"iao_charges": {"H218": -0.04, "H219": 0.38, "As93": -0.06, "O100": -0.73}}, "top": {"iao_charges": {"H218": 0.08, "H219": 0.14, "As93": 0.11, "O100": -0.78}, "localised orbitals over the valence edge of GaAs": [{"eV": 0.87, "spin": "both", "filling": 0.0, "largest_shares": {"As93": 0.41, "H218": 0.1, "H219": 0.09}}]}, "end": {"iao_charges": {"H218": 0.01, "H219": 0.03, "As93": -0.3, "O100": -0.76}}}, "ends_in_HSE06": {"start": [{"atom": "H218", "bonds_angstrom": {"As93": 1.525}}, {"atom": "H219", "bonds_angstrom": {"O100": 0.97}}, {"atom": "As93", "bonds_angstrom": {"H218": 1.525, "Ga88": 2.446, "Ga82": 2.491, "Ga85": 2.546}, "bond_angles_degrees": [97.4, 100.3, 109.6, 112.3, 113.9, 120.8]}, {"atom": "O100", "bonds_angstrom": {"H219": 0.97, "Ga91": 2.107, "Hf182": 2.258, "Hf179": 2.437}, "bond_angles_degrees": [91.6, 96.5, 99.3, 107.0, 125.1, 132.5]}], "end": [{"atom": "H218", "bonds_angstrom": {"H219": 0.756}}, {"atom": "H219", "bonds_angstrom": {"H218": 0.756}}, {"atom": "As93", "bonds_angstrom": {"Ga88": 2.418, "Ga85": 2.45, "Ga82": 2.468, "Hf131": 2.951}, "bond_angles_degrees": [84.0, 98.4, 103.1, 103.8, 119.9, 149.0]}, {"atom": "O100", "bonds_angstrom": {"Ga91": 1.915, "Hf179": 2.09, "Hf182": 2.125}, "bond_angles_degrees": [99.3, 122.1, 136.8]}]}, "near_atoms_in_HSE06_angstrom": {"start": {"H219": [-1.19, 0.77, -0.12], "H218": [0.11, -0.61, -0.02], "As93": [1.11, -0.55, -1.17], "O173": [0.07, 0.95, 1.94], "O100": [-1.88, 1.17, 0.42], "O171": [-0.37, -1.56, 2.37], "Hf131": [1.48, -0.51, 2.3], "Hf179": [-0.48, 2.86, 1.47], "Hf182": [-1.99, -0.02, 2.34], "Ga85": [2.43, 1.63, -1.2], "Ga82": [-0.44, -0.61, -3.12], "O98": [2.5, -2.11, 1.16], "Ga91": [-3.42, 1.28, -1.02], "Ga88": [2.22, -2.68, -0.73], "As92": [0.76, 3.36, -0.95], "As83": [-1.91, 1.32, -2.96], "O102": [-2.45, -3.17, 0.26], "O135": [-3.04, -1.68, 2.16], "Hf172": [-1.68, -3.3, 2.04], "As79": [-1.65, -2.73, -3.16], "Ga94": [-3.25, -2.81, -1.43], "O151": [-2.32, 3.33, 2.07], "As87": [-4.63, -0.85, -0.83], "O145": [-3.8, 0.92, 2.43], "As73": [3.77, -2.69, -2.73], "Hf154": [-4.54, -2.95, 1.27], "As86": [-4.67, 3.33, -0.61]}, "top, those over 0.1 Å from the start": {"H219": [0.0, 0.0, 0.0], "H218": [-0.31, -0.63, -0.43], "As93": [1.25, -0.51, -1.38], "O173": [0.49, 1.04, 1.65], "O100": [-1.85, 1.19, 0.66], "O171": [-0.44, -1.46, 2.27], "Hf179": [-0.55, 2.74, 1.36], "Hf182": [-2.11, -0.04, 2.31], "Ga85": [2.45, 1.79, -1.23], "Ga82": [-0.44, -0.6, -3.25], "Ga91": [-3.19, 1.27, -0.8], "O145": [-3.88, 0.91, 2.5]}, "end, those over 0.1 Å from the start": {"H219": [-1.16, -0.82, -0.01], "H218": [-1.81, -1.21, 0.04], "As93": [1.18, -0.46, -0.82], "O100": [-1.93, 1.36, 0.62], "Hf131": [1.43, -0.59, 2.12], "Hf179": [-0.59, 2.75, 1.4], "Hf182": [-1.99, -0.02, 2.24], "Ga85": [2.52, 1.56, -1.2], "Ga82": [-0.26, -0.57, -2.82], "O98": [2.55, -2.27, 1.14], "Ga91": [-3.2, 1.29, -0.82], "As83": [-1.83, 1.32, -2.89], "O102": [-2.5, -3.31, 0.28], "As79": [-1.56, -2.65, -3.09], "O151": [-2.39, 3.46, 2.09], "As87": [-4.51, -0.82, -0.83], "As86": [-4.57, 3.33, -0.66]}}, "other_routes_in_r²SCAN": ["Its top lies 0.18 eV over the given one's."], "run_times": ["r²SCAN relaxation in our DFT code (217 atoms): 143 s on 16 vCPUs (AMD EPYC).", "r²SCAN single point with a search for lower states in our DFT code, 5 runs (216 to 218 atoms): 235 to 788 s each on 32 vCPUs (AMD EPYC, Intel Xeon).", "sketches of the reaction's routes from a model of springs: 6 s on 2 vCPUs (AMD EPYC).", "searches for saddles and their ends with a learned potential, and not DFT (218 atoms): 18 s on one shared H100.", "r²SCAN single point in our DFT code, 4 runs (218 atoms): 84 to 300 s each on 16 vCPUs (Intel Xeon).", "r²SCAN relaxation of a reaction's end in our DFT code, 8 runs (218 atoms): 147 to 481 s each on 16 vCPUs (AMD EPYC, AMD EPYC 9755, Intel Xeon).", "r²SCAN elastic band in our DFT code, 2 runs (218 atoms): 2,446 to 3,465 s each on 32 vCPUs (Intel Xeon).", "r²SCAN relaxation of a reaction's end in our DFT code (216 atoms): 381 s on 32 vCPUs (Intel Xeon).", "HSE06 relaxation in our DFT code (217 atoms): 416 s on 32 vCPUs (AMD EPYC).", "HSE06 single point with a search for lower states in our DFT code, 5 runs (216 to 218 atoms): 73 to 85 s each on one H100.", "HSE06 relaxation of a reaction's end in our DFT code, 2 runs (216 to 218 atoms): 386 to 3,303 s each on 32 vCPUs (AMD EPYC 9755, Intel Xeon).", "HSE06 relaxation of a reaction's end in our DFT code (218 atoms): 23 s on one H100.", "HSE06 elastic band in our DFT code (218 atoms): 346 s on one H100.", "HISS single point with a search for lower states in our DFT code, 3 runs (218 atoms): 91 to 99 s each on one H100.", "HISS single point with a search for lower states in our DFT code (217 atoms): 97 s on one H200.", "HISS single point with a search for lower states in our DFT code (216 atoms): 1,539 s on 60 vCPUs (AMD EPYC).", "r²SCAN displacements of hydrogen in our DFT code, 3 runs (218 atoms): 609 to 1,236 s each on 16 vCPUs (AMD EPYC)."]}